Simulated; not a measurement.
{"formula": "YCuW2O8", "space_group": "P-1", "property": "spin–orbit splittings at the band edges", "method": {"name": "r²SCAN with spin–orbit coupling", "program": "dft", "known_error": "In our tests on 11 semiconductors with no atom heavier than tellurium, r²SCAN's split-off energies were typically 5% under the measured ones (in Carrier and Wei, arXiv:cond-mat/0403409), while its gaps are usually too narrow, and its spin splittings have had only one test against measurement (Sakano et al., arXiv:1205.3005)."}, "notes": ["The bands, and so the gap, were made self-consistent with spin–orbit coupling, with no atom moved.", "The crystal has an inversion, which with time reversal keeps every level twofold, so no band's spins are split.", "Coordinates of k are in the reciprocal axes of the conventional cell.", "The remaining notes are on the crystal's structure and ground state.", "A real form can lie above another if it is made at high pressure or temperature. DFT can also misrank two forms, as r²SCAN puts rutile above anatase, and hcp Co above bcc.", "r²SCAN binds monovalent Cu in oxides too weakly against divalent Cu and the metal, by about 0.1 eV for each Cu atom in our test against measurement. So it makes Cu₂O unstable against CuO and Cu, though the real one is stable.", "r²SCAN puts Cu's and Ag's filled d levels too high, so such a compound's gap is typically 0.8 to 1.5 eV too narrow, and can close."], "values": {"r²SCAN_gap_without_the_coupling_eV": 1.33, "r²SCAN_gap_with_the_coupling_eV": 1.3, "valence_top_at": "zone-boundary point k = (0.5, −0.5, 0)", "conduction_bottom_at": "near k = (0.17, −0.51, 0.52)", "valence_spin_splitting_meV": 0, "valence_spin_splitting_coefficient_α_eV_Å": 0, "conduction_spin_splitting_meV": 0, "conduction_spin_splitting_coefficient_α_eV_Å": 0}, "structure": {"cell": {"a": 4.999, "b": 6.013, "c": 6.038, "alpha": 109.63, "beta": 91.91, "gamma": 113.15}, "sites": [["Y", "1a", 0, 0, 0], ["Cu", "1f", 0.5, 0, 0.5], ["W", "2i", 0.2438, 0.4798, 0.6713], ["O", "2i", 0.0068, 0.2549, 0.7867], ["O", "2i", 0.0324, 0.6935, 0.6685], ["O", "2i", 0.4569, 0.2957, 0.5241], ["O", "2i", 0.4906, 0.2663, 0.0717]], "relaxed_in": "r²SCAN", "starting_structure": "a calculated one from the Materials Project"}, "ground_state": {"method": "r²SCAN", "program": "dft", "energy_above_hull_meV_per_atom": 21, "magnetic_order": "none"}, "notes_on_the_results": {"notes": ["Without the coupling, neither edge is a threefold level that lies clear of the other bands, so no split-off energy is given.", "The remaining notes are on the crystal's structure and ground state.", "Another structure of this formula, a measured one (COD 2002699) in space group P2/c, lies 6 meV per atom below the crystal."]}, "run_times": {"this_property": ["r²SCAN+SOC single point with band energies (12 atoms, 64 k-points, with a search for the band edges): 2.4 min on 16 vCPUs (AMD EPYC)."]}}